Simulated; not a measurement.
{"series": "Exchange of hydroxide, oxide or water for HF, to give Mo(VI) with 5 × fluoride, at a net charge of q", "what_changes": "the net charge q, by protons", "about": "These values are gathered from the members' own records, and the series may have further members that aren't given here. A pair of members is compared in the methods that have both. The methods disagree on it if two put it in opposite orders, each by more than any stated margin, and it's otherwise too close to tell if one is within that margin. Signs are counted likewise. A percentage is null where the mean size is within the margin. Agreement between methods doesn't show that they're right.", "quantities": [{"quantity": "log₁₀ K of exchange, with no outer waters", "methods_and_checks": ["Single points in def2-TZVPD and SMD water, with any CCSD(T) in a local approximation (DLPNO) and near its basis limit, on B3LYP-D4's structures and vibrations of the lowest forms that a learned potential proposed, at 25 °C. Each species' form was chosen by ωB97M-V, allowing for outer waters, and so needn't be its lowest without them, or in another method. We found too few measured constants of this sort to check it. As a rough guide, this is the check of our binding constants. Against 553 binding constants that were measured, or follow from measured constants, ωB97M-V's values with no outer waters were 9.3 powers of ten off on average (185% of their mean size), with a mean error of +9.3.", "The local approximation can err more for a metal's oxo ions than for other species. On seven such reactions it was within 0.04 eV of canonical CCSD(T) for four, and off by 1.0, 2.2 and 2.3 powers of ten for the rest, the last being for HMnO₄'s pKa with no outer waters, which it puts at −2.0 against the canonical −4.3 (about 50% off)."], "members": [{"member": "q = 0", "note": "[MoOF₄(H₂O)] + HF ⇌ [MoOF₄(HF)] + H₂O.", "ωB97M-V": -6.5, "PBE0-D3(BJ)": -6.5, "r²SCAN-D4": -6.3, "LC-ωPBE-D3(BJ)": -6.8, "CCSD(T)": -7.4}, {"member": "q = −1", "note": "[MoOF₄(OH)]⁻ + HF ⇌ [MoOF₅]⁻ + H₂O.", "ωB97M-V": 2.5, "PBE0-D3(BJ)": 2.2, "r²SCAN-D4": 3.1, "LC-ωPBE-D3(BJ)": 3.1, "CCSD(T)": 1.9}, {"member": "q = −2", "note": "[MoO₂F₄]²⁻ + HF ⇌ [MoOF₅(OH)]²⁻.", "ωB97M-V": -12.1, "PBE0-D3(BJ)": -13.0, "r²SCAN-D4": -9.3, "LC-ωPBE-D3(BJ)": -13.3}]}, {"quantity": "the product's shortest bond from the centre to that ligand, in Å", "methods_and_checks": ["B3LYP-D4 in C-PCM water, with no outer waters. Each species' form was chosen by ωB97M-V, allowing for outer waters, and so needn't be its lowest without them, or in another method."], "members": [{"member": "q = 0", "note": "In [MoOF₄(HF)].", "B3LYP-D4": 1.86}, {"member": "q = −1", "note": "In [MoOF₅]⁻.", "B3LYP-D4": 1.888}, {"member": "q = −2", "note": "In [MoOF₅(OH)]²⁻.", "B3LYP-D4": 1.975}]}]}